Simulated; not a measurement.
{"formula": "NiIr3Ga4", "space_group": "I4/mmm", "property": "Bader charges", "method": {"name": "r²SCAN, with Bader's analysis of the density", "program": "our DFT code", "known_error": "In our tests on over 100 crystals, our DFT code's and VASP's mean charges of an element differed by 0.01 e in the median, and by about 0.3 e at most, in perchlorates, where our DFT code's match a calculation with all the electrons."}, "notes": ["Sites are numbered by element in the order of the structure's list, and are given only where an element's atoms differ by 0.05 e or more.", "A Bader charge is not an oxidation state: in a salt it's usually smaller, and in an alloy it also counts how the atoms share the space.", "Our own script averages the atoms' charges, and gives any maximum of the density on a bond between two like atoms of a non-metal or metalloid to those atoms.", "Electrons between the atoms, as in an electride, count as an atom's unless the density has a maximum there.", "The values leave out spin–orbit coupling."], "values": {"mean_charges_e": {"Ni": -0.04, "Ir": -1.0, "Ga": 0.76}, "charges_of_unlike_sites_e": {"Ir1": -1.21, "Ir2": -0.89}, "mean_basin_volumes_Å3": {"Ni": 11.7, "Ir": 18.4, "Ga": 10.4}}, "structure": {"cell": {"a": 4.036, "c": 13.329}, "sites": [["Ni", "2a", 0, 0, 0], ["Ir", "2b", 0, 0, 0.5], ["Ir", "4e", 0, 0, 0.2415], ["Ga", "8g", 0, 0.5, 0.1232]], "relaxed_in": "r²SCAN", "starting_structure": "a calculated one from the Alexandria database"}, "ground_state": {"method": "r²SCAN", "program": "our DFT code", "energy_above_hull_meV_per_atom": 35, "magnetic_order": "none"}, "run_times": {"this_property": ["Our DFT code, r²SCAN single point with Bader charges (8 atoms, 800 k-points): 27 s on 4 vCPUs (AMD EPYC)."]}}